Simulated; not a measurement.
{"formula": "Pb3(AsO4)2", "space_group": "P2_1/c", "property": "a calculation that gave no result", "of": {"calculation": "a search for hops corrected by DFT", "settings": {"ion": "Pb", "by": "vacancy", "directions": 1}}, "method": {"name": "a search for hops corrected by DFT, for the crystal as relaxed in r²SCAN", "program": "UPET 0.3.1, and the DFT code"}, "notes": ["The remaining notes are on the crystal's structure and ground state.", "The gap in r²SCAN is typically 20 to 30% too narrow, by our tests.", "With spin–orbit coupling a gap in r²SCAN is usually too narrow, so it needn't be nearer the real one than the gap without."], "structure": {"cell": {"a": 7.511, "b": 6.221, "c": 9.434, "beta": 114.78}, "sites": [["Pb", "2a", 0, 0, 0], ["Pb", "4e", 0.3776, 0.0882, 0.7873], ["As", "4e", 0.2028, 0.5181, 0.9026], ["O", "4e", 0.0359, 0.0354, 0.7203], ["O", "4e", 0.255, 0.201, 0.5233], ["O", "4e", 0.2799, 0.7378, 0.0162], ["O", "4e", 0.3195, 0.0306, 0.2844]], "relaxed_in": "r²SCAN", "starting_structure": "a measured one from the Crystallography Open Database"}, "ground_state": {"method": "r²SCAN", "program": "dft", "energy_above_hull_meV_per_atom": 0, "magnetic_order": "none"}, "notes_on_the_results": {"notes": ["No barrier is given for Pb by vacancies, since DFT didn't settle the saddle in 10 steps from the learned potential's structure. The search ran in the learned potential PET-MAD, in a supercell of 52 atoms that repeats every 9.4 Å, with the crystal's lattice held. The vacancy is made by removing Pb²⁺, against a uniform background charge. As the potential relaxes it in this supercell, without DFT, the vacancy is split, with one Pb between two empty sites, Pb2 and Pb2, that lie 3.83 Å apart (that Pb has 5 O at 2.32 to 2.61 Å, 2 more O at 3.08 to 3.35 Å and 2 As at 3.38 to 3.47 Å). It is 0.45 eV higher at Pb2 and 1.23 eV higher at Pb1. In r²SCAN, Pb2 is the lowest, and the split form on Pb2/Pb2 is 0.04 eV higher. Energies are counted from the vacancy's lowest form, and the potential's values, in the same supercell, are in brackets. Those values, all of the potential's other figures below and the lengths of the hops come from structures that the potential relaxed and DFT didn't. The potential's figures are counted from its own lowest form, which it puts 0.45 eV below the one that is lowest in r²SCAN. The vacancy's hops calculated in r²SCAN are one from Pb2 to the split form on Pb2/Pb2, of 1.20 Å, with its saddle at 0.57 eV (0.48); one from Pb2 to the split form on Pb2/Pb2, in which 2 atoms move, but not in step, by 3.83 and 2.81 Å, at 0.98 eV (0.82); one from the split form on Pb2/Pb2 to the split form on Pb2/Pb2, in which 3 atoms move, but not in step, by 3.83, 2.81 and 1.20 Å, at 0.98 eV (0.81). DFT's steps broke off before they had settled the saddle at 0.57 eV, so that energy is only the last step's, and is no result. The potential's own energies, on structures that it relaxed and DFT didn't, give 0.81 eV in this supercell. DFT has no energy for the saddle that limits the path, so none of its figures counts as a value. In the supercell the potential has 0.81 eV for the saddle that limits its own easiest path, and on the same structures, with no atom moved, a second potential, PET-OMat, has 0.91 eV."]}, "run_times": {"this_calculation": ["The learned potential PET-MAD, relaxations and nudged elastic bands for a vacancy's hops, then single points of the smaller cell in PET-OMat (51 atoms, at least 23 paths, minima and saddles relaxed again with 311 atoms): 69 min on 16 vCPUs (Intel Xeon).", "The learned potential PET-MAD, finite-difference Hessian to precondition DFT's steps, 5 runs (51 atoms): 43 to 55 s each on 4 vCPUs (AMD EPYC), summing to 4.0 min.", "r²SCAN single point, 40 runs (51 atoms, 1 k-point, charged cell): 7 to 16 s each on 4 vCPUs (AMD EPYC), summing to 7.3 min.", "Together these used 19 vCPU-hours."]}}